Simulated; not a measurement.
{"fragment": "CH3CH2CH2", "formula": "C3H7", "face": "γ-TiAl(110)", "about": "Part of a network of reactions for the thermal atomic layer deposition of TiAl on itself. The slab was cut from the crystal at rev-vdW-DF2's lattice (a = 2.808, c = 4.064 Å), and is 8.4 Å thick, with its lowest 57% of atoms held and Al outermost. Its indices are those of the usual four-atom cell, whose a is √2 times that one. In rev-vdW-DF2 it had the lowest surface energy, by only 1 to 3%, of 8 endings of 5 low-index faces that aren't polar, each in its smallest cell, at chemical potentials midway between those of the film's equilibria with its two neighbouring solids. In rev-vdW-DF2's tests of this slab with Cl, CO and an adatom, a finer k-mesh than the energies' moved an energy of adsorption by up to 0.02 eV (1.3%), a wider cell (where the site was the same) by 0.02 eV (1.4%), and more held layers by 0.09 eV (6.0%), where the percentages are of those energies' mean size. The film is taken to be this form of the crystal, though it may grow in another, or be amorphous. The clean slab has no moment in rev-vdW-DF2, but r²SCAN+rVV10 has a magnetic state that is 5 meV an atom lower, which isn't used.", "method": "Plane-wave PAW DFT. rev-vdW-DF2 made the structures and vibrations, from starts that learned potentials proposed, and r²SCAN+rVV10, optB88-vdW and RPBE are single points on those structures. optB88-vdW is close kin to rev-vdW-DF2, so their agreement shows little, and RPBE has no dispersion, so it binds large fragments too weakly. A star marks what is adsorbed. Each fragment is alone in its cell on a clean face, where a film that grows is crowded and rough. Energies are electronic, with no zero-point energy unless they say so. The slab is Al48Ti36, with its lowest 48 atoms held, in a cell of 1.37 nm² by 27.5 Å, with a dipole correction. Its k-mesh is 2×2 shifted for structures and 3×3 for energies, which are extrapolated from a Gaussian smearing of 0.2 eV. Each energy had a search for lower electronic states. rev-vdW-DF2's also tested for a magnet, and the other methods have spin only where it found one. Free molecules and solids were relaxed in rev-vdW-DF2 too, in cells and meshes of their own, and each method has one cutoff for them and the slab. Atoms count as bonded within 1.22 times the sum of their covalent radii plus 0.1 Å, and hollows of different stacking aren't told apart. Wavenumbers are with the slab held still, so by the reduced mass the stretch of a bond to one of its atoms is too low, by up to about half where that atom is much the lighter.", "search": "The learned potential PET-MAD relaxed 112 starts, which were made by docking it at random sites. It then tried 64 changes to the lowest. Another learned potential relaxed 144 more starts. DFT relaxed 5 of the proposed structures.", "known_errors": ["Against 9 binding energies of H, O and small molecules on Ru, Rh and Ir, derived from measurements, the mean absolute error was 0.33 eV (29% of the mean size) in rev-vdW-DF2, 0.49 (43%) in r²SCAN+rVV10, 0.33 (29%) in optB88-vdW and 0.29 (25%) in RPBE. In rev-vdW-DF2, all of them were too strong. RPBE's error is mostly that of NH₃ and two alkanes, which it binds too weakly or not at all. In rev-vdW-DF2, 7 differences between them of over 0.2 eV (0.61 on average) were 25% off, and 100% had the right sign. So rev-vdW-DF2 missed our pass mark (0.2 eV and 25%, with differences under 50% off and 85% right in sign). Trends between faces are barely tested. No measured case had a halogen, a precursor or a large ligand, or was on Mo or a compound.", "A random 75 early fragments were searched again, about three times as hard and from another seed. In rev-vdW-DF2 that found a state over 0.1 eV lower (3% of a mean formation energy) in 6 of them, by at most 0.8 eV. The larger ones among them had had about 50 to 65 starts on PET-MAD, where later ones have 112."], "formation_energy_eV": {"reaction": "3 CH4(g) → CH3CH2CH2* + 2.5 H2(g)", "rev-vdW-DF2": 1.84, "r²SCAN+rVV10": 2.09, "optB88-vdW": 1.75, "RPBE": 2.5, "range": "0.75 eV, 37% of their mean size (0.34 eV without RPBE)", "signs": "agree"}, "in_rev-vdW-DF2": {"bonded": "C to 1 Al", "bonds_to_the_slab_Å": {"C1–Al(s)": [2.01]}, "own_bonds_Å": {"C1–C4": 1.53, "C4–C7": 1.53}, "bader_charge_e": -0.72, "bader_charges_e": {"C1": -0.63, "C4": 0.06, "C7": 0.03}, "work_function_eV": {"clean": 4.29, "with_it": 4.38}, "largest_move_of_a_slab_atom_Å": 0.34, "structure_Å": "C1 0.00 0.00 2.35; H2 1.02 0.25 2.68; H3 -0.65 0.83 2.68; C4 -0.46 -1.31 3.00; H5 0.18 -2.14 2.64; H6 -1.48 -1.55 2.66; C7 -0.42 -1.29 4.53; H8 -1.08 -0.49 4.92; H9 0.60 -1.09 4.89; H10 -0.76 -2.24 4.95; Al(s) 0.03 0.03 0.34"}, "run_times": ["a search for a fragment's poses with the learned potential PET-MAD (94 atoms): 457 s on 16 vCPUs (AMD EPYC).", "relaxations with a learned potential, and not DFT (94 atoms): 28 s on one shared H100.", "rev-vdW-DF2 relaxation of a slab, 6 runs (84 to 94 atoms): 24 to 247 s each on 16 vCPUs (AMD EPYC, Intel Xeon).", "rev-vdW-DF2 single point on a slab, with a search for lower electronic states, 3 runs (84 to 94 atoms): 22 to 999 s each on 16 vCPUs (AMD EPYC, Intel Xeon).", "r²SCAN+rVV10 single point on a slab, with a search for lower electronic states, 2 runs (84 to 94 atoms): 122 to 145 s each on 16 vCPUs (AMD EPYC).", "optB88-vdW single point on a slab, with a search for lower electronic states, 2 runs (84 to 94 atoms): 37 to 80 s each on 16 vCPUs (AMD EPYC, Intel Xeon).", "RPBE single point on a slab, with a search for lower electronic states, 2 runs (84 to 94 atoms): 27 to 39 s each on 16 vCPUs (AMD EPYC).", "rev-vdW-DF2 force constants of an adsorbate by finite differences in the DFT code, 2 runs (94 atoms): 519 to 536 s each on 16 vCPUs (AMD EPYC)."]}